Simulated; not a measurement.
{"formula": "Mg3ZnTe4", "space_group": "P-43m", "property": "point defect", "of": {"defect": "Te vacancy"}, "method": {"name": "HSE06 supercell at one k-point, with the atoms held where r²SCAN+rVV10 left them after a search in PBEsol, and corrected for its size", "program": "VASP 6.6.1, with our DFT code for the band gap and the permittivities, and pydefect 0.10.1 for the correction", "known_error": "Seven anion vacancies' levels were 0.5 eV from measured ones on average."}, "notes": ["Charges from +2 to −2 were calculated, in a supercell of 48 atoms whose images lie 11.0 Å apart. There, at one k-point, VASP relaxed 13 defect structures with PBEsol, and then, with r²SCAN+rVV10, the best at each charge that the defect held. A relaxation stops, often at its first step in the second functional, once it is predicted to gain under 4 meV more in the first or 8 meV in the second, and that gain is counted. One that runs out of steps may have up to 50 meV left. The size correction (after Kumagai and Oba) uses a static permittivity of 8.0.", "Only the nearest neighbours are listed, so longer bonds may be left out.", "The remaining notes are on the crystal's structure and ground state.", "The gap in r²SCAN+rVV10 is typically 20 to 30% too narrow, by our tests.", "With spin–orbit coupling a gap in r²SCAN+rVV10 is usually too narrow, so it needn't be nearer the real one than the gap without."], "caution": "Some of these results are doubtful; see the notes after them.", "structure": {"cell": {"a": 6.351}, "sites": [["Mg", "3c", 0, 0.5, 0.5], ["Zn", "1a", 0, 0, 0], ["Te", "4e", 0.242, 0.242, 0.242]], "relaxed_in": "r²SCAN+rVV10", "starting_structure": "a calculated one from the Alexandria database"}, "values": {"host_band_gap_eV": 2.82, "stable_charges": [2, 0, -1, -2], "transition_levels": [{"charges": "+2/0", "above_valence_band_eV": 1.5, "below_conduction_band_eV": 1.32}, {"charges": "0/-1", "above_valence_band_eV": 2.56, "below_conduction_band_eV": 0.26}, {"charges": "-1/-2", "above_valence_band_eV": 2.61, "below_conduction_band_eV": 0.21}]}, "ground_state": {"method": "r²SCAN+rVV10", "program": "our DFT code", "energy_above_hull_meV_per_atom": 15, "magnetic_order": "none"}, "notes_on_the_results": {"notes": ["VASP then ran HSE06 on five of the defect's structures and on the perfect cell, with the atoms held. Those are the states that were stable in r²SCAN or might become so, and the hybrid hasn't tested any other charge. The valence-band top is the perfect cell's highest level, moved by r²SCAN's step from its k-point to the true top, and the gap of 2.8 eV is HSE06's by our DFT code. These values leave out spin–orbit coupling, which narrows the ground state's gap by 0.26 eV.", "As the Fermi level rises through the gap, the defect's charge goes from +2 to 0, then −1, then −2. (+2/0) lies 1.50 eV above the valence-band top and 1.32 eV below the conduction-band bottom. It takes more than one electron at once (negative U), and there the charge +1 lies 0.21 eV higher. (0/−1) lies 2.56 eV above the valence-band top and 0.26 eV below the conduction-band bottom. (−1/−2) lies 2.61 eV above the valence-band top and 0.21 eV below the conduction-band bottom.", "Counting from the valence-band top, the study from r²SCAN+rVV10's energies, in the same gap, has (+2/0) at 1.38 eV; (0/−1) at 2.39 eV; (−1/−2) at 2.63 eV.", "At a charge of +2, its nearest Zn (at first 2.66 Å away) moves about 0.7 Å outwards, and its 3 nearest Mg (at first 2.78 Å away) move about 0.65 Å outwards. At a charge of 0, its nearest Zn (at first 2.66 Å away) moves about 0.65 Å outwards, and its 3 nearest Mg (at first 2.78 Å away) move about 0.55 Å inwards. At a charge of −1, with one unpaired electron and 33% of the atoms' spin on one Zn, its nearest Zn (at first 2.66 Å away) moves about 0.7 Å inwards, and its 3 nearest Mg (at first 2.78 Å away) move by 0.5 to 0.7 Å inwards. At a charge of −2, one Zn atom nearby moves 1.0 Å, and then has 1 Mg at 2.70 Å and 2 Te at 2.87 Å.", "So near the conduction-band bottom, and at so high a charge, (−1/−2) may not lie in the gap at all, given the error of the correction for the cell's size.", "The charge −1 is stable by only 0.02 eV, which is within this method's error, so it may not be stable at all. HSE06 often makes so wide a gap too narrow, by a few tenths of an eV or, in the widest, by over 2 eV, so levels may lie further from one edge or both than is given, and one just inside the true gap may be missed."]}, "run_times": {"this_property": ["Our DFT code, r²SCAN single point, 2 runs (8 atoms): 4 s (32 k-points) and 30 s (256 k-points) on 4 vCPUs (Intel Xeon).", "Our DFT code, r²SCAN single point with band energies, 3 runs (8 atoms): from 7 s (32 k-points, bands at 4 k-points) to 11 s (32 k-points, bands at 19 k-points) on 4 vCPUs (Intel Xeon), summing to 25 s.", "Our DFT code, HSE06 single point (8 atoms, 32 k-points): 23 s on 16 vCPUs (Intel Xeon).", "Our DFT code, r²SCAN DFPT Γ-point phonons, permittivity and Born charges with their ground state (8 atoms, 54 k-points, 96-point k-mesh for the field's response in a reduced basis): 14 min on 4 vCPUs (Intel Xeon).", "pydefect, finite-size charge corrections, 18 runs: 2 s each on 4 vCPUs, summing to 36 s.", "Its runs, timed or not, include those on the perfect crystal, and the semilocal search for the defect's structures."]}}